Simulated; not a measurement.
{"material": "amorphous Zr₀.₇La₀.₃O₁.₈₅ on monolayer MoS₂", "family": "amorphous insulators on monolayer channels", "design": {"channel": "MoS2", "host": "Zr", "guest": "La", "share": 0.3, "nitrogen": 0}, "what": "one cell of amorphous Zr₀.₇La₀.₃O₁.₈₅", "formula": "La10Zr24O63", "method": "Quenched from the melt with the learned potential PET-MAD, which also gave the vibrations, and relaxed with its cell in r²SCAN (our DFT code). The gap with vibrations is from one snapshot, so its difference from the gap at rest is noisy. A gap is at Γ. It passes over one filled level for every 20 anions, and up to as many empty ones that are spread over fewer than ten atoms. The optical permittivity is from r²SCAN in VASP.", "check_against_measurements": {"summary": "This method failed its check, against 20 barriers for holes by photoemission on MoS₂ and WS₂ of one or more layers. A change of insulator was 1.31 eV off (root mean square), where 0.5 was allowed and predicting no change gives 1.28. The values were 1.0 eV off, and the worst, one each of TiO₂ and ZnO, 2.5 eV. Three changes of channel on silica were 0.95 eV off, against 0.57. Six conduction edges by internal photoemission were from 0.4 eV too low to 1.4 eV too high. These figures are from before hydrogen was tethered to the anions in the melt. The channel's gap, which the barrier for electrons subtracts, is unchecked, as are the density, the permittivity and the bonds.", "properties": {}}, "caveats": ["By our own rule, a cell is partly crystallised if its cations' strongest Bragg peak is over half a perfect crystal's. Glassy ones have 0.15 to 0.4 of it, and some lie between.", "The hybrid's gaps of these glasses can miss those of real films by about 2 eV either way. Silica's is 9.9 eV against a measured 8.9 (Afanas'ev and Stesmans, 2000)."], "quench_ps": 14.7, "partly_crystallised": false, "density_g_cm3": 5.135, "optical_permittivity_zz": 4.015, "gap_ev": {"r2scan": 4.426, "hse06": 5.494, "dielectric_dependent_pbe0": 6.246, "dielectric_dependent_pbe0_with_vibrations": 5.833}, "cations": {"La": {"anions_around": 7.2, "median_bond_angstrom": 2.497}, "Zr": {"anions_around": 5.708, "median_bond_angstrom": 2.084}}, "largest_force_left_ev_angstrom": 0.042, "structure_from_learned_potential": {"lattice_angstrom": [[11.406, 0.0, 0.0], [0.0, 11.406, 0.0], [0.0, 0.0, 11.406]], "sites_fractional": [["O", 0.0423, 0.7196, 0.8154], ["La", 0.9154, 0.0831, 0.9984], ["La", 0.257, 0.4221, 0.3538], ["La", 0.5173, 0.1712, 0.4984], ["O", 0.9829, 0.8023, 0.5075], ["O", 0.0075, 0.3339, 0.3132], ["O", 0.4518, 0.7806, 0.3441], ["Zr", 0.6979, 0.8533, 0.0211], ["O", 0.5685, 0.3757, 0.5155], ["Zr", 0.3587, 0.4532, 0.9224], ["O", 0.3971, 0.7356, 0.802], ["O", 0.2054, 0.7519, 0.9678], ["La", 0.6116, 0.3417, 0.9884], ["O", 0.8086, 0.9802, 0.6274], ["O", 0.4409, 0.3263, 0.2916], ["O", 0.0893, 0.9517, 0.9621], ["O", 0.3739, 0.5547, 0.4936], ["Zr", 0.8934, 0.1391, 0.5602], ["O", 0.038, 0.2613, 0.9527], ["O", 0.9996, 0.1581, 0.1679], ["O", 0.6376, 0.4537, 0.1602], ["La", 0.8367, 0.556, 0.1687], ["O", 0.0647, 0.0696, 0.5782], ["Zr", 0.883, 0.6089, 0.8103], ["O", 0.3933, 0.2997, 0.9986], ["Zr", 0.5059, 0.6725, 0.4782], ["Zr", 0.3813, 0.2101, 0.1588], ["O", 0.2528, 0.6162, 0.2728], ["O", 0.7237, 0.1968, 0.5979], ["Zr", 0.5626, 0.6412, 0.8136], ["O", 0.199, 0.5337, 0.9304], ["O", 0.6874, 0.7539, 0.4802], ["O", 0.3386, 0.0409, 0.5969], ["O", 0.9488, 0.4517, 0.7873], ["Zr", 0.2669, 0.9266, 0.9986], ["Zr", 0.221, 0.1709, 0.5973], ["O", 0.8468, 0.738, 0.69], ["O", 0.5728, 0.0233, 0.679], ["O", 0.6385, 0.7837, 0.8729], ["Zr", 0.3697, 0.9139, 0.2638], ["O", 0.171, 0.2648, 0.735], ["O", 0.9149, 0.6136, 0.3639], ["O", 0.7295, 0.0124, 0.9152], ["Zr", 0.845, 0.6901, 0.5149], ["Zr", 0.0549, 0.3272, 0.1174], ["Zr", 0.6539, 0.9139, 0.5561], ["Zr", 0.2015, 0.6111, 0.1016], ["O", 0.2192, 0.8207, 0.6842], ["O", 0.3554, 0.8164, 0.1176], ["Zr", 0.0105, 0.2909, 0.781], ["O", 0.213, 0.9114, 0.3348], ["O", 0.8734, 0.8808, 0.0419], ["O", 0.718, 0.5429, 0.824], ["O", 0.6644, 0.222, 0.3285], ["O", 0.3546, 0.9744, 0.8618], ["Zr", 0.3791, 0.9015, 0.703], ["Zr", 0.6076, 0.3994, 0.3301], ["O", 0.5035, 0.5601, 0.9568], ["O", 0.7038, 0.2576, 0.8318], ["O", 0.8671, 0.348, 0.117], ["O", 0.5801, 0.5756, 0.3509], ["O", 0.5842, 0.9191, 0.1415], ["O", 0.4985, 0.4067, 0.791], ["La", 0.0098, 0.885, 0.6831], ["Zr", 0.2273, 0.6743, 0.8017], ["Zr", 0.6225, 0.0684, 0.2296], ["O", 0.4407, 0.0812, 0.2969], ["O", 0.2013, 0.2258, 0.4351], ["O", 0.3639, 0.2885, 0.583], ["O", 0.6298, 0.0033, 0.4163], ["O", 0.907, 0.1243, 0.3896], ["O", 0.7791, 0.103, 0.162], ["O", 0.1088, 0.5181, 0.4623], ["O", 0.793, 0.4041, 0.3513], ["O", 0.2155, 0.2795, 0.1899], ["O", 0.5525, 0.1813, 0.1098], ["Zr", 0.0146, 0.7847, 0.998], ["La", 0.1107, 0.0966, 0.3205], ["La", 0.7127, 0.3965, 0.6665], ["Zr", 0.7163, 0.0968, 0.7648], ["O", 0.9485, 0.3072, 0.5854], ["O", 0.9081, 0.139, 0.7678], ["O", 0.6948, 0.7008, 0.1129], ["O", 0.4959, 0.8235, 0.589], ["O", 0.5571, 0.5854, 0.6393], ["O", 0.291, 0.0471, 0.1276], ["Zr", 0.8432, 0.2424, 0.2644], ["La", 0.5046, 0.6465, 0.1642], ["O", 0.847, 0.5269, 0.5758], ["La", 0.1117, 0.7179, 0.367], ["O", 0.3487, 0.5127, 0.0982], ["Zr", 0.9561, 0.4401, 0.4488], ["Zr", 0.4217, 0.4468, 0.6313], ["O", 0.0687, 0.5006, 0.1415], ["O", 0.0686, 0.7392, 0.157], ["O", 0.3032, 0.523, 0.7416], ["O", 0.9005, 0.6437, 0.9814]]}, "structure_after_r2scan": {"lattice_angstrom": [[11.48, -0.121, -0.083], [-0.121, 11.479, 0.177], [-0.083, 0.177, 11.26]], "sites_fractional": [["O", 0.0468, 0.7176, 0.8078], ["La", 0.9216, 0.0821, 0.0059], ["La", 0.2547, 0.4051, 0.3693], ["La", 0.5127, 0.1689, 0.4945], ["O", 0.9843, 0.8131, 0.4873], ["O", 0.0037, 0.3463, 0.3144], ["O", 0.445, 0.7799, 0.3439], ["Zr", 0.7094, 0.8524, 0.0247], ["O", 0.5652, 0.3725, 0.5193], ["Zr", 0.3643, 0.4596, 0.9212], ["O", 0.4011, 0.7425, 0.8088], ["O", 0.206, 0.7518, 0.9654], ["La", 0.611, 0.3379, 0.9911], ["O", 0.8079, 0.985, 0.6416], ["O", 0.4405, 0.3188, 0.2993], ["O", 0.0894, 0.9498, 0.9493], ["O", 0.3741, 0.5565, 0.4911], ["Zr", 0.8868, 0.1452, 0.573], ["O", 0.0412, 0.2595, 0.9601], ["O", 0.0005, 0.1573, 0.1847], ["O", 0.6355, 0.4547, 0.1604], ["La", 0.8401, 0.5506, 0.1609], ["O", 0.0597, 0.0696, 0.5787], ["Zr", 0.8854, 0.6107, 0.799], ["O", 0.396, 0.3092, 0.0072], ["Zr", 0.507, 0.6727, 0.4761], ["Zr", 0.3768, 0.2105, 0.1629], ["O", 0.24, 0.5892, 0.2686], ["O", 0.7197, 0.1971, 0.602], ["Zr", 0.5681, 0.6507, 0.8078], ["O", 0.2004, 0.5314, 0.9231], ["O", 0.6891, 0.7603, 0.4747], ["O", 0.3428, 0.0486, 0.5981], ["O", 0.9452, 0.4516, 0.7937], ["Zr", 0.2667, 0.9298, 0.995], ["Zr", 0.2207, 0.17, 0.5938], ["O", 0.8522, 0.746, 0.6765], ["O", 0.5705, 0.017, 0.6838], ["O", 0.648, 0.789, 0.8707], ["Zr", 0.3637, 0.9151, 0.2646], ["O", 0.1669, 0.2625, 0.729], ["O", 0.9195, 0.6124, 0.3594], ["O", 0.7378, 0.0138, 0.9245], ["Zr", 0.8469, 0.6972, 0.5014], ["Zr", 0.0562, 0.3249, 0.1259], ["Zr", 0.6581, 0.9114, 0.5629], ["Zr", 0.1956, 0.6029, 0.0946], ["O", 0.2263, 0.8245, 0.6796], ["O", 0.3562, 0.8242, 0.1162], ["Zr", 0.013, 0.296, 0.7869], ["O", 0.2104, 0.8989, 0.3383], ["O", 0.8839, 0.8799, 0.0533], ["O", 0.7197, 0.5497, 0.8147], ["O", 0.6599, 0.2229, 0.3252], ["O", 0.3585, 0.9791, 0.8598], ["Zr", 0.3896, 0.9051, 0.7048], ["Zr", 0.6061, 0.4007, 0.3304], ["O", 0.5179, 0.557, 0.9469], ["O", 0.6984, 0.2547, 0.8341], ["O", 0.8584, 0.3429, 0.1156], ["O", 0.5781, 0.5756, 0.3507], ["O", 0.5958, 0.9139, 0.143], ["O", 0.4937, 0.392, 0.79], ["La", 0.0159, 0.8831, 0.6755], ["Zr", 0.2321, 0.6781, 0.7995], ["Zr", 0.6215, 0.0649, 0.2304], ["O", 0.4414, 0.0753, 0.3005], ["O", 0.1944, 0.1973, 0.4207], ["O", 0.3454, 0.3011, 0.5609], ["O", 0.6301, 0.0046, 0.4222], ["O", 0.8918, 0.1248, 0.4013], ["O", 0.7781, 0.1037, 0.1671], ["O", 0.1088, 0.513, 0.4748], ["O", 0.7889, 0.4031, 0.3571], ["O", 0.2225, 0.3024, 0.1806], ["O", 0.5445, 0.1748, 0.1095], ["Zr", 0.0169, 0.7843, 0.9945], ["La", 0.0796, 0.0569, 0.3473], ["La", 0.712, 0.3975, 0.6682], ["Zr", 0.7115, 0.0966, 0.7714], ["O", 0.9434, 0.3125, 0.5909], ["O", 0.9059, 0.1489, 0.7757], ["O", 0.7016, 0.6983, 0.1161], ["O", 0.5034, 0.8168, 0.5969], ["O", 0.5588, 0.5817, 0.6374], ["O", 0.2879, 0.0486, 0.1254], ["Zr", 0.838, 0.2442, 0.2682], ["La", 0.509, 0.6547, 0.1608], ["O", 0.8507, 0.537, 0.579], ["La", 0.1218, 0.7037, 0.3688], ["O", 0.357, 0.5353, 0.0856], ["Zr", 0.9529, 0.4442, 0.4531], ["Zr", 0.4229, 0.4454, 0.6314], ["O", 0.0526, 0.4994, 0.1171], ["O", 0.0744, 0.7336, 0.1539], ["O", 0.3166, 0.5327, 0.7408], ["O", 0.8938, 0.6545, 0.9704]]}, "run_times": ["r²SCAN and HSE06 on the channel in our DFT code, 2 runs (3 to 12 atoms): 8 to 30 s each on 16 vCPUs (AMD EPYC, Intel Xeon).", "melt, quench and vibrations of the glass with PET-MAD, 6 runs (97 atoms): 1,274 to 2,112 s each on 4 vCPUs (AMD EPYC, Intel Xeon).", "r²SCAN relaxation of the glass in our DFT code, 6 runs (97 atoms): 145 to 419 s each on 16 vCPUs (AMD EPYC).", "levels of the glass in our DFT code, once with HSE06 and twice with dielectric-dependent PBE0, 6 runs (97 atoms): 240 to 477 s each on 16 vCPUs (AMD EPYC, Intel Xeon).", "melt and quench of the film with PET-MAD, 16 runs (126 atoms): 1,556 to 3,026 s each on 4 vCPUs (AMD EPYC).", "relaxation of the sheet on the film with PET-MAD and D3, 16 runs (162 atoms): 496 to 998 s each on 4 vCPUs (AMD EPYC).", "r²SCAN+rVV10 relaxation of the stack in our DFT code, 16 runs (162 atoms): 68 to 155 s each on 16 vCPUs (AMD EPYC, Intel Xeon)."]}